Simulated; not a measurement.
{"formula": "InSbTe3", "space_group": "R3m", "property": "Seebeck coefficient against doping and temperature", "of": {"carriers": "holes"}, "method": {"name": "Boltzmann equation at a constant relaxation time, on HSE06's bands with spin–orbit coupling, as our own script fitted them to its levels and r²SCAN's", "program": "The DFT code and BoltzTraP2 26.3.1", "known_error": "In our tests on five undoped semimetals at 300 K, it had the wrong sign in two, and missed the measured coefficients by 8 to 79 μV/K, while it gave another, Fe₂VAl, a false gap of about 1 eV. In later tests with the DFT code on ScAs and WSi₂, whose bands overlap by over 1 eV, it had the right signs, and missed their small coefficients by up to 7 μV/K. In our tests on 16 doped crystals with gaps under 1 eV in r²SCAN, it missed 66 measured coefficients by 20 μV/K in the median, and nine in ten by under 70."}, "notes": ["BoltzTraP2 interpolated the bands from 546 k-points that symmetry leaves distinct, and misses further points near the edges by about 2 meV.", "Each mass is that of one parabolic band with as many holes and the same conductivity or Seebeck coefficient. Those are of the holes alone, and count the undoped crystal's own among them.", "The values without an axis are for grains of all orientations side by side.", "While one sign of carrier conducts, the coefficient depends on how the relaxation time changes with energy, and not on its length. The second set of values has scattering in proportion to the density of states, which in doped crystals missed measurements by more, nearly always falling short, and sometimes had the wrong sign.", "Doping only moves the Fermi level in the static crystal's bands, which is crude at 10²¹ per cm³. Phonon drag and polarons are left out, and whether the crystal can be so doped or so heated isn't calculated.", "The remaining notes are on the crystal's structure and ground state.", "Without spin–orbit coupling, a narrow gap in r²SCAN+rVV10 of a compound of Sb, Te, Hg or Tl can be too wide as well as too narrow.", "With spin–orbit coupling a gap in r²SCAN+rVV10 is usually too narrow, so it needn't be nearer the real one than the gap without."], "caution": "Some of these results are doubtful; see the notes after them.", "structure": {"cell": {"a": 4.277, "c": 30.417}, "sites": [["In", "3a", 0, 0, 0], ["Sb", "3a", 0, 0, 0.205], ["Te", "3a", 0, 0, 0.3826], ["Te", "3a", 0, 0, 0.604], ["Te", "3a", 0, 0, 0.8165]], "relaxed_in": "r²SCAN+rVV10", "starting_structure": "a calculated one, made by putting other elements into a structure from the Materials Project or the Crystallography Open Database and relaxing it with the learned potential PET-OMat"}, "values": {"net_doping_per_cm3": [1e+18, 1e+19, 1e+20, 1e+21], "seebeck_coefficient_microvolt_per_K": {"300 K": [54, 178, 53, 34], "600 K": [-82, 21, 121, 68], "900 K": [-80, -48, 134, 98]}, "seebeck_coefficient_with_scattering_by_density_of_states_microvolt_per_K": {"300 K": [162, 161, 9, 14], "600 K": [81, 113, 38, 16], "900 K": [54, 62, 60, 16]}, "seebeck_coefficient_by_axis_microvolt_per_K": {"a": {"300 K": [80, 180, 55, 34], "600 K": [-58, 43, 126, 66], "900 K": [-55, -22, 145, 93]}, "c": {"300 K": [-2, 170, 47, 34], "600 K": [-132, -30, 105, 79], "900 K": [-137, -109, 98, 118]}}, "conductivity_over_relaxation_time_1e18_per_ohm_m_s": {"300 K": [0.27, 1.0, 8.3, 55], "600 K": [2.1, 2.1, 7.8, 54], "900 K": [5.5, 5.4, 8.2, 51]}, "conductivity_over_relaxation_time_by_axis_1e18_per_ohm_m_s": {"a": {"300 K": [0.27, 1.1, 9.2, 67], "600 K": [2.1, 2.2, 8.8, 64], "900 K": [5.7, 5.7, 9.2, 60]}, "c": {"300 K": [0.25, 0.89, 6.4, 31], "600 K": [2.0, 1.9, 5.9, 33], "900 K": [5.1, 4.9, 6.1, 34]}}, "undoped_seebeck_coefficient_microvolt_per_K": {"300 K": -89, "600 K": -94, "900 K": -84}, "undoped_seebeck_coefficient_with_scattering_by_density_of_states_microvolt_per_K": {"300 K": 69, "600 K": 76, "900 K": 53}, "undoped_seebeck_coefficient_by_axis_microvolt_per_K": {"a": {"300 K": -61, "600 K": -71, "900 K": -58}, "c": {"300 K": -144, "600 K": -142, "900 K": -140}}, "undoped_conductivity_over_relaxation_time_1e18_per_ohm_m_s": {"300 K": 0.25, "600 K": 2.1, "900 K": 5.5}, "undoped_conductivity_over_relaxation_time_by_axis_1e18_per_ohm_m_s": {"a": {"300 K": 0.25, "600 K": 2.1, "900 K": 5.7}, "c": {"300 K": 0.26, "600 K": 2.0, "900 K": 5.2}}, "undoped_carriers_of_each_sign_per_cm3": {"300 K": 1.1e+18, "600 K": 1e+19, "900 K": 3.2e+19}, "fermi_level_below_the_valence_band_top_eV": {"300 K": [-0.05, 0.01, 0.17, 0.45], "600 K": [-0.04, -0.01, 0.14, 0.44], "900 K": [-0.02, -0.01, 0.1, 0.42]}, "conductivity_mass_in_electron_masses": {"300 K": [0.27, 0.27, 0.34, 0.51], "600 K": [0.31, 0.31, 0.36, 0.53], "900 K": [0.36, 0.37, 0.4, 0.55]}, "seebeck_mass_in_electron_masses": {"300 K": [0.42, 0.4, 0.38, 1.1], "600 K": [0.41, 0.41, 0.51, 1.2], "900 K": [0.55, 0.55, 0.65, 1.2]}, "highest_power_factor_over_relaxation_time_1e10_W_per_m_K2_s": {"300 K": 8.0, "600 K": 26, "900 K": 50}, "doping_at_that_power_factor_per_cm3": {"300 K": 6e+20, "600 K": 7e+20, "900 K": 1e+21}, "seebeck_coefficient_at_that_power_factor_microvolt_per_K": {"300 K": 48, "600 K": 82, "900 K": 100}, "with_a_coefficient_of_at_least_100_microvolt_per_K": {"highest_power_factor_over_relaxation_time_1e10_W_per_m_K2_s": {"300 K": 3.5, "600 K": 23}, "doping_at_that_power_factor_per_cm3": {"300 K": 2e+19, "600 K": 4e+20}, "seebeck_coefficient_at_that_power_factor_microvolt_per_K": {"300 K": 145, "600 K": 101}}, "gap_of_these_bands_eV": 0.12}, "ground_state": {"method": "r²SCAN+rVV10", "program": "dft", "energy_above_hull_meV_per_atom": 15, "magnetic_order": "none"}, "notes_on_the_results": {"notes": ["The bands are r²SCAN's, corrected by a fit to HSE06's own levels at 51 k-points. Near the edges the fit misses a point that is left out of it by about 4 meV, on average.", "The bands have a gap of 0.12 eV, against an overlap of 0.01 eV in r²SCAN with spin–orbit coupling. A narrow gap or an overlap can change much with the method, and these results with it. HSE06 was made self-consistent on a thin k-mesh, which can widen a narrow gap by about 0.05 eV.", "Within 0.3 eV of their top, the valence bands have maxima at a point near k = (0, 0.06, 1.44) (one valley, with one spin). Here k is in the reciprocal axes of the conventional cell. Valleys with a barrier of under 15 meV between them count as one. Where the coupling parts the spins, a valley that is named for a point may lie beside it.", "The undoped crystal's own electrons and holes change the coefficient by 10 μV/K or more up to 10¹⁸ per cm³ at 300 K, up to 10¹⁹ at 600 K and up to 10²⁰ at 900 K, and the second set's often at heavier doping and lower temperature too. Those values, of which some even have their sign reversed, hang on the gap, and on giving electrons and holes the same relaxation time.", "The undoped values hang on the gap, and the coefficient above all on the assumption that electrons and holes have the same relaxation time. At 300, 600 and 900 K the two sets disagree even in its sign, so the bands alone don't settle it.", "The highest power factor is sought among the dopings of 10¹⁷ to 10²¹ per cm³ that give the coefficient the carriers' own sign, and leave the Fermi level within 0.5 eV of the gap. At 300 and 600 K its coefficient is under 100 μV/K in size, so the carriers' own conduction of heat would leave a poor thermoelectric."]}, "run_times": {"this_property": ["r²SCAN single point, 2 runs (5 atoms): 8 s (64 k-points) and 12 s (338 k-points) on 4 vCPUs.", "r²SCAN single point with band energies, 4 runs (5 atoms, 169 k-points): from 8 s (bands at 6 k-points) to 18 s (bands at 89 k-points) on 4 vCPUs (AMD EPYC), summing to 50 s.", "r²SCAN+SOC single point with band energies, 6 runs (5 atoms, 121 k-points): from 12 s (bands at 42 k-points) to 27 s (bands at 131 k-points) on 16 vCPUs (AMD EPYC), summing to 2.0 min.", "r²SCAN+SOC single point with band energies, 3 runs (5 atoms, 121 k-points): from 17 s to 19 s (both of those: bands at 8 k-points) on 4 vCPUs (AMD EPYC), summing to 54 s.", "Gaussian-process model of a hybrid's correction to the bands, 3 runs: 2 s each on 4 vCPUs (AMD EPYC), summing to 6 s.", "HSE06+SOC single point with band energies, 2 runs (5 atoms, 32 k-points, light settings): 78 s (bands at 19 k-points) and 2.3 min (bands at 24 k-points) on 16 vCPUs (AMD EPYC).", "BoltzTraP2, band interpolation and Boltzmann transport (5 atoms, 10 bands, 546 irreducible k-points): 33 s on 4 vCPUs (AMD EPYC).", "BoltzTraP2, band interpolation and search for valleys (5 atoms, 10 bands, 546 irreducible k-points): 26 s on 4 vCPUs (AMD EPYC).", "Together these used 1.7 vCPU-hours."]}}